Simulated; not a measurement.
{"formula": "Nb10Ge7", "space_group": "P-31m", "property": "electron–phonon coupling and superconductivity", "method": {"name": "Harmonic phonons and their coupling to the electrons by linear response in r²SCAN, without spin–orbit coupling, and then the isotropic Eliashberg equations, with an assumed μ* of 0.13, the conventional value (arXiv:cond-mat/9604124), which we take at the phonons' root mean square energy", "program": "dft", "known_error": "In our tests on 39 superconductors it gave 0.3 to 5.5 times the measured transition temperature, and typically 1.3 times, on 20 its λ was typically 1.5 times the value inferred from experiment, and a few metals that hardly superconduct, or don't, got transitions of up to 12 K."}, "notes": ["The mesh of phonons stands for a supercell 16 Å wide. The electrons' smearing of 0.4 eV, with which the phonons were calculated, can hide a weak charge-density wave. For the sums over the Fermi surface, the phonons and their coupling were interpolated onto a much denser mesh.", "Our own script gets the gap at 0 K, which is Δ and not 2Δ, from the isotropic transition by Mitrović's fit, the coherence length from that gap, and the penetration depth from λ and the plasma energy, as means over directions for a crystal without defects."], "caution": "Some of these results are doubtful; see the notes after them.", "values": {"electron_phonon_coupling_lambda": 0.53, "lambda_by_the_element_that_moves": {"Nb": 0.34, "Ge": 0.2}, "three_lowest_branches_share_of_lambda_percent": 12, "most_strongly_coupled_share_of_the_zone_that_gives_half_of_lambda_percent": 48, "superconducting_temperature_K": 1.8, "superconducting_temperature_at_other_mu_star_K": {"0.10": 2.9, "0.16": 0.99}, "superconducting_temperature_anisotropic_K": 1.8, "superconducting_temperature_by_mcmillans_formula_K": 2.0, "superconducting_temperature_by_allen_and_dynes_formula_K": 2.0, "superconducting_gap_meV": 0.27, "gap_spread_percent": 23, "london_penetration_depth_nm": 89, "coherence_length_nm": 150, "sommerfeld_coefficient_with_phonon_enhancement_mJ_per_K2_per_mol_of_formula_units": 33, "states_of_both_spins_at_fermi_level_per_eV_per_atom": 0.55, "plasma_energy_eV": 2.7, "root_mean_square_fermi_speed_1e6_m_per_s": 0.3, "coupling_weighted_logarithmic_mean_phonon_energy_meV": 17, "coupling_weighted_root_mean_square_phonon_energy_meV": 20, "lambda_times_mean_square_phonon_energy_meV2": 210, "phonon_energy_below_which_half_of_lambda_lies_meV": 17, "highest_phonon_energy_meV": 39}, "structure": {"cell": {"a": 7.807, "c": 5.39}, "sites": [["Nb", "2c", "1/3", "2/3", 0], ["Nb", "2d", "1/3", "2/3", 0.5], ["Nb", "6k", 0.2628, 0, 0.2716], ["Ge", "1a", 0, 0, 0], ["Ge", "6k", 0.391, 0, 0.7536]], "relaxed_in": "r²SCAN", "starting_structure": "a calculated one from the Materials Project"}, "ground_state": {"method": "r²SCAN", "program": "dft", "energy_above_hull_meV_per_atom": 8, "magnetic_order": "none"}, "notes_on_the_results": {"notes": ["The anisotropic transition temperature is from equations that let the gap vary over the Fermi surface, and follow the density of states away from the Fermi level. At a quarter of that temperature, the middle 90% of the states at the Fermi level have gaps of 0.25 to 0.31 meV, a spread of 23% of their mean.", "With an eighth of the points on the mesh for the Fermi surface, λ comes out within 1%, and the transition within 0.1 K. The full mesh's density of states is within 3% of the converged one. The phonons' own mesh wasn't refined. At q = (0, 0, 0.5) and q = (0.5, 0, 0.5) in the reciprocal axes of the cell that is given, where a distortion would double the primitive cell, the phonons are merely interpolated, so an instability there could be missed."]}, "run_times": {"this_property": ["r²SCAN single point (17 atoms, 45 k-points): 16 s on 4 vCPUs (Intel Xeon).", "r²SCAN single point (17 atoms, 324 k-points): 9 s on 16 vCPUs (Intel Xeon).", "r²SCAN relaxation (17 atoms, 175 k-points, 2 steps): 8 s on 16 vCPUs (Intel Xeon).", "r²SCAN DFPT electron–phonon coupling with its ground state, Boltzmann resistivity and Eliashberg equations (17 atoms, 96 k-points, 12-point q-mesh, 2,592-point fine k- and q-mesh): 33 min on 60 vCPUs (Intel Xeon).", "Together these used 33 vCPU-hours."]}}